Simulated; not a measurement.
{"formula": "NaAt", "space_group": "Fm-3m", "property": "spin–orbit splittings at the band edges", "method": {"name": "r²SCAN with spin–orbit coupling", "program": "dft", "known_error": "In our tests on 11 semiconductors with no atom heavier than tellurium, r²SCAN's split-off energies were typically 5% under the measured ones (in Carrier and Wei, arXiv:cond-mat/0403409), while its gaps are usually too narrow, and its spin splittings have had only one test against measurement (Sakano et al., arXiv:1205.3005)."}, "notes": ["The bands, and so the gap, were made self-consistent with spin–orbit coupling, with no atom moved.", "The crystal has an inversion, which with time reversal keeps every level twofold, so no band's spins are split.", "The remaining notes are on the crystal's structure and ground state.", "Nearly all the compounds of At from which the hull is built are copies of like elements' compounds, so a missing competing phase is likelier than usual.", "Spin–orbit coupling, left out unless a result names it, is strong in At. In our r²SCAN tests it raised four astatides' formation energies by 0.2 eV per At atom, lowered KAtF₄'s by as much, and narrowed the astatides' gaps by up to 0.9 eV.", "The gap in r²SCAN+rVV10 is typically 20 to 30% too narrow, by our tests.", "With spin–orbit coupling a gap in r²SCAN+rVV10 is usually too narrow, so it needn't be nearer the real one than the gap without."], "values": {"r²SCAN_gap_without_the_coupling_eV": 3.25, "r²SCAN_gap_with_the_coupling_eV": 2.36, "valence_top_at": "Γ", "conduction_bottom_at": "Γ", "valence_split_off_energy_eV": 3.23, "valence_spin_splitting_meV": 0, "valence_spin_splitting_coefficient_α_eV_Å": 0, "conduction_spin_splitting_meV": 0, "conduction_spin_splitting_coefficient_α_eV_Å": 0}, "structure": {"cell": {"a": 6.586}, "sites": [["Na", "4a", 0, 0, 0], ["At", "4b", 0.5, 0.5, 0.5]], "relaxed_in": "r²SCAN+rVV10", "starting_structure": "a guess, made by putting other elements into another crystal's structure, with its cell estimated from like compounds, by learned potentials and a fit to DFT's volumes"}, "ground_state": {"method": "r²SCAN+rVV10", "program": "dft", "energy_above_hull_meV_per_atom": 0, "magnetic_order": "none"}, "notes_on_the_results": {"notes": ["Without the coupling, the valence edge at Γ is a threefold level. With it, the edge there is fourfold, counting spins, and a twofold level lies 3.23 eV lower, which is the split-off energy.", "Without the coupling, the conduction edge isn't a threefold level that lies clear of the other bands, so it gets no split-off energy."]}, "run_times": {"this_property": ["r²SCAN single point, 2 runs (2 atoms): 2 s (5×5×5 k-mesh) and 4 s (8×8×8 k-mesh) on 4 vCPUs (Intel Xeon).", "r²SCAN single point with band energies, 2 runs (2 atoms, 5×5×5 k-mesh): 3 s (bands at 47 k-points) and 3 s (bands at 2 k-points) on 4 vCPUs (Intel Xeon).", "r²SCAN+SOC single point with band energies (2 atoms, 5×5×5 k-mesh, with a search for the band edges over many further k-points): 18 s on 4 vCPUs (Intel Xeon).", "Together these used 2.0 vCPU-minutes."]}}